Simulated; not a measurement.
{"formula": "LaMgGa2Al2", "space_group": "P-3m1", "property": "electric field gradients and quadrupole couplings", "method": {"name": "r²SCAN", "program": "dft", "known_error": "In our tests on 74 crystals, 83 quadrupole couplings of various elements lay typically 10% from the measured ones, and within 25% four times in five, though small ones can be far off."}, "notes": ["The gradients are for atoms at rest. Vzz is the tensor's principal value of largest size. A coupling is the size of eQVzz/h, for the isotope's tabulated quadrupole moment Q (Stone, IAEA, INDC(NDS)-0833, 2021)."], "caution": "Some of these results are doubtful; see the notes after them.", "values": {"sites": {"La": {"Vzz_1e21_V_per_m2": -2.87, "asymmetry": 0.0, "isotope": "139La", "quadrupole_coupling_size_MHz": 14.3, "highest_NQR_line_MHz": 3.06}, "Mg": {"Vzz_1e21_V_per_m2": -0.43, "asymmetry": 0.0, "isotope": "25Mg", "quadrupole_coupling_size_MHz": 2.06, "highest_NQR_line_MHz": 0.617}, "Ga": {"Vzz_1e21_V_per_m2": 2.04, "asymmetry": 0.0, "isotope": "69Ga", "quadrupole_coupling_size_MHz": 8.44, "highest_NQR_line_MHz": 4.22}, "Al": {"Vzz_1e21_V_per_m2": 0.92, "asymmetry": 0.0, "Vzz_axis": "along c (towards a neighbouring Ga)", "isotope": "27Al", "quadrupole_coupling_size_MHz": 3.25, "highest_NQR_line_MHz": 0.974}}}, "structure": {"cell": {"a": 4.529, "c": 6.978}, "sites": [["La", "1a", 0, 0, 0], ["Mg", "1b", 0, 0, 0.5], ["Ga", "2d", "1/3", "2/3", 0.2856], ["Al", "2d", "1/3", "2/3", 0.6905]], "relaxed_in": "r²SCAN", "starting_structure": "a calculated one from the Alexandria database"}, "ground_state": {"method": "r²SCAN", "program": "dft", "energy_above_hull_meV_per_atom": 30, "magnetic_order": "none"}, "notes_on_the_results": {"notes": ["By Löwdin's projections, Al's p orbital along the axis of Vzz holds 0.70 electrons, and the two across it 0.76 each on average. These counts move charge from anions to cations, so they compare only between sites with like neighbours, and to about 0.03 electron. In our tests an imbalance of under 0.2 electron followed the gradient poorly.", "At La, Mg and Ga, a coarser mesh of k-points may change the gradient by up to a quarter, or by 0.04 × 10²¹ V/m² where it is small."]}, "run_times": {"this_property": ["r²SCAN single point with electric field gradients (6 atoms, 3,600 k-points): 12 s on 16 vCPUs (AMD EPYC).", "r²SCAN single point with electric field gradients (6 atoms, 1,728 k-points): 17 s on 4 vCPUs (AMD EPYC).", "r²SCAN single point (6 atoms, 847 k-points): 13 s on 4 vCPUs (AMD EPYC).", "Together these used 5.2 vCPU-minutes."]}}